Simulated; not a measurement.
{"material": "amorphous Hf₆₂Zr₂₅Sr₁₃ oxide", "family": "amorphous high-κ oxides", "design": {"base": "Hf", "second": "Sr", "second_percent": 13, "third": "Zr", "third_percent": 25, "fourth": null, "fourth_percent": 0, "nitrogen": 0}, "nominal_atomic_percent": {"Hf": 21.6, "O": 65.16, "Sr": 4.53, "Zr": 8.71}, "method": "One cell of this glass, which learned potentials quenched from the melt and DFT then relaxed. One cell's values scatter about the glass's. Springs kept the hot anions from pairing. So fast a quench leaves more disorder than a real glass has, and the composition may really crystallise or unmix. VASP then calculated the cells in r²SCAN+rVV10 at one k-point, without spin. A cell counts as relaxed if no force is over 0.15 eV/Å. A learned potential proposes how the ions follow a strain or a field, and directions in which it slides are pinned. That can leave one cell's modulus a fifth too high. The moduli are Voigt's averages, an upper bound. Neighbours are counted within 1.32 times the cation's usual distance to its three nearest anions, and their means are over the cations. The mean bond length averages each kind of bond's median. The formation energy is from the elements' crystals and molecules, whose runs had their own cutoff and k-meshes, with no correction. The electrons' responses are plain r²SCAN's. The spectrum is of independent electrons on a finer mesh, with the empty bands raised by HSE06's shift. Tauc's line is fitted where α is 30,000 to 200,000 per cm, and no gap is given where it ends well below the cells' lowest transitions. The index is at 633 nm, from ε∞ in a finite field, with that spectrum's dispersion.", "check_against_measurements": {"summary": "Against measurements on dense films and bulk glasses of oxides and oxynitrides, this method's mean error, and its root-mean-square error in a change, were: density 1% low and 5% (45 cases); Young's modulus 18% low and 21% (29 cases); index 1% high and 3% (34 cases); dielectric constant κ 3% low and 37% (76 cases); Tauc gap 13% low and 23% (31 cases, and 1 with no value). Over amorphous materials of all sorts, they were 1% high and 2% for 50 bond lengths, and 1% high and 13% for 53 coordination numbers. No formation energy or thermal conductivity was compared.", "properties": {"density": {"bar": "met", "least_change_taken_as_resolved": "12%"}, "Young's modulus": {"bar": "missed, with an error in a change of 21% (23% among films), against a bar of 11% and 64% for predicting no change", "least_change_taken_as_resolved": "26%"}, "refractive index": {"bar": "missed, with an error in a change of 4.1% among films, against a bar of 3.5% and 19% for predicting no change", "least_change_taken_as_resolved": "7%"}, "dielectric constant κ": {"bar": "missed, with an error in a change of 37% (45% among films), against a bar of 15% and 90% for predicting no change", "least_change_taken_as_resolved": "57%"}, "Tauc gap": {"bar": "missed, with an error in a change of 23%, against a bar of 9% and 39% for predicting no change", "least_change_taken_as_resolved": "26%"}, "mean bond length": {"bar": "missed, with an error in a change of 2.7% among films, against a bar of 2% and 22% for predicting no change", "least_change_taken_as_resolved": "4%"}, "mean coordination number": {"bar": "missed, with an error in a change of 13% (15% among films), against a bar of 10% and 69% for predicting no change", "least_change_taken_as_resolved": "17%"}}}, "atoms_in_the_cell": {"Hf": 22, "O": 67, "Sr": 5, "Zr": 9}, "density_g_per_cm3": 7.505, "youngs_modulus_gpa": 101.696, "mean_coordination": 6.417, "mean_bond_length_angstrom": 2.192, "formation_energy_ev_per_atom": -3.676, "bulk_modulus_gpa": 96.837, "shear_modulus_gpa": 38.377, "failures": [], "structure_from_the_learned_potential": {"cubic_cell_side_angstrom": 11.183, "positions_angstrom": {"Hf": [[5.551, 6.124, 3.446], [2.647, 5.794, 2.426], [7.885, 9.686, 8.591], [9.712, 1.688, 2.35], [2.148, 10.411, 6.97], [6.346, 0.362, 2.195], [6.514, 8.13, 0.138], [3.966, 6.009, 10.775], [10.854, 7.402, 7.562], [9.376, 4.013, 7.536], [4.198, 4.265, 5.786], [1.184, 10.551, 3.47], [0.06, 7.702, 2.07], [6.563, 2.029, 7.167], [4.18, 1.06, 4.621], [8.276, 1.971, 10.431], [0.931, 2.498, 7.528], [7.286, 5.226, 9.658], [7.786, 6.81, 5.898], [8.36, 6.123, 2.016], [4.839, 10.691, 8.366], [3.91, 3.051, 9.155]], "O": [[9.561, 3.304, 3.522], [1.844, 9.254, 2.085], [5.947, 4.514, 4.833], [9.789, 2.352, 0.466], [10.561, 0.319, 3.634], [8.75, 0.17, 9.592], [6.804, 11.137, 7.419], [1.21, 6.68, 3.419], [7.841, 6.409, 0.07], [2.578, 3.801, 7.338], [8.226, 5.74, 4.129], [9.564, 6.012, 6.61], [6.666, 1.441, 0.366], [2.298, 10.009, 4.994], [10.961, 8.433, 0.243], [4.418, 5.039, 1.465], [5.13, 3.411, 7.423], [4.337, 9.018, 7.073], [8.173, 8.985, 10.505], [1.252, 1.497, 1.143], [10.349, 5.845, 1.74], [1.093, 6.276, 6.437], [3.677, 5.452, 4.197], [7.732, 1.86, 2.721], [6.864, 5.814, 7.597], [6.833, 4.537, 2.373], [2.916, 10.574, 8.891], [3.327, 2.815, 4.769], [7.059, 8.324, 7.269], [11.097, 8.943, 3.732], [4.796, 10.643, 3.347], [7.544, 3.798, 11.119], [9.638, 8.834, 8.231], [0.895, 0.693, 6.799], [0.593, 6.53, 9.059], [9.166, 8.046, 2.297], [6.068, 1.75, 5.154], [3.97, 6.075, 6.842], [2.536, 0.874, 3.317], [3.982, 7.537, 2.934], [0.462, 10.776, 10.271], [5.837, 6.742, 9.837], [3.337, 10.606, 0.374], [8.557, 8.537, 5.124], [7.468, 10.642, 3.587], [3.436, 7.111, 9.071], [8.074, 3.138, 6.145], [5.93, 7.234, 5.063], [6.003, 9.856, 1.155], [1.172, 8.761, 7.373], [5.896, 9.331, 9.384], [9.292, 10.898, 1.472], [4.974, 2.034, 2.48], [5.195, 1.418, 8.918], [4.412, 7.931, 0.337], [3.717, 2.456, 0.133], [1.74, 4.023, 2.41], [2.693, 4.691, 9.787], [10.653, 2.98, 8.799], [10.945, 3.562, 6.334], [7.797, 2.921, 8.641], [9.201, 5.225, 9.152], [5.258, 4.306, 10.199], [2.142, 6.492, 0.61], [6.594, 7.273, 2.096], [2.184, 1.986, 9.135], [4.032, 0.35, 6.499]], "Sr": [[11.105, 4.703, 10.785], [10.953, 5.038, 4.475], [6.182, 9.68, 5.339], [1.857, 8.606, 10.201], [2.754, 7.619, 5.189]], "Zr": [[9.161, 9.627, 3.56], [2.063, 0.658, 10.683], [9.887, 10.062, 10.967], [5.289, 7.362, 7.89], [5.782, 3.344, 0.897], [2.246, 5.774, 8.021], [3.987, 9.309, 1.798], [2.802, 2.416, 2.028], [7.559, 3.391, 4.126]]}}, "structure_relaxed_by_dft": {"cubic_cell_side_angstrom": 11.146, "positions_angstrom": {"Hf": [[5.534, 6.093, 3.43], [2.629, 5.786, 2.42], [7.861, 9.655, 8.555], [9.739, 1.698, 2.328], [2.15, 10.365, 6.963], [6.346, 0.36, 2.183], [6.49, 8.1, 0.131], [3.945, 5.989, 10.736], [10.807, 7.358, 7.536], [9.344, 3.997, 7.502], [4.166, 4.239, 5.753], [1.188, 10.512, 3.457], [0.07, 7.683, 2.055], [6.539, 2.022, 7.134], [4.156, 1.027, 4.616], [8.257, 1.976, 10.383], [0.915, 2.467, 7.504], [7.264, 5.204, 9.619], [7.743, 6.774, 5.876], [8.338, 6.102, 2.004], [4.822, 10.667, 8.363], [3.899, 3.041, 9.113]], "O": [[9.542, 3.305, 3.5], [1.834, 9.208, 2.065], [5.922, 4.492, 4.817], [9.766, 2.367, 0.444], [10.538, 0.32, 3.631], [8.718, 0.171, 9.555], [6.78, 11.098, 7.397], [1.209, 6.678, 3.423], [7.814, 6.391, 0.067], [2.558, 3.777, 7.294], [8.172, 5.718, 4.102], [9.522, 5.977, 6.577], [6.656, 1.424, 0.358], [2.33, 9.996, 4.979], [10.917, 8.407, 0.23], [4.393, 5.024, 1.462], [5.107, 3.396, 7.389], [4.304, 9.009, 7.055], [8.144, 8.949, 10.461], [1.207, 1.511, 1.184], [10.323, 5.817, 1.737], [1.08, 6.259, 6.4], [3.652, 5.428, 4.183], [7.743, 1.844, 2.698], [6.838, 5.789, 7.566], [6.8, 4.514, 2.357], [2.9, 10.549, 8.888], [3.3, 2.795, 4.697], [7.037, 8.289, 7.239], [11.075, 8.912, 3.732], [4.8, 10.599, 3.35], [7.52, 3.785, 11.084], [9.62, 8.815, 8.205], [0.885, 0.672, 6.755], [0.585, 6.494, 9.03], [9.138, 8.016, 2.293], [6.039, 1.732, 5.127], [3.958, 6.046, 6.814], [2.556, 0.839, 3.282], [3.962, 7.504, 2.921], [0.453, 10.764, 10.25], [5.81, 6.706, 9.803], [3.324, 10.594, 0.399], [8.535, 8.502, 5.114], [7.453, 10.615, 3.591], [3.414, 7.091, 9.04], [8.049, 3.113, 6.114], [5.889, 7.211, 5.055], [5.994, 9.817, 1.151], [1.176, 8.713, 7.359], [5.874, 9.278, 9.349], [9.253, 10.877, 1.477], [4.973, 2.02, 2.468], [5.192, 1.426, 8.91], [4.391, 7.907, 0.333], [3.68, 2.452, 0.141], [1.701, 4.024, 2.418], [2.672, 4.671, 9.753], [10.598, 2.944, 8.772], [10.914, 3.549, 6.307], [7.755, 2.933, 8.606], [9.182, 5.217, 9.117], [5.233, 4.289, 10.158], [2.113, 6.482, 0.603], [6.571, 7.254, 2.095], [2.175, 1.978, 9.094], [4.013, 0.38, 6.517]], "Sr": [[11.108, 4.68, 10.767], [10.921, 5.029, 4.451], [6.173, 9.646, 5.324], [1.853, 8.588, 10.174], [2.766, 7.607, 5.173]], "Zr": [[9.145, 9.605, 3.561], [2.052, 0.682, 10.673], [9.843, 10.036, 10.929], [5.262, 7.346, 7.864], [5.76, 3.321, 0.893], [2.233, 5.752, 7.984], [3.984, 9.279, 1.806], [2.791, 2.426, 2.057], [7.539, 3.365, 4.097]]}}, "run_times": ["melt and quench on the learned potential PET-MAD-S 1.6 (with VASP's single points, to correct its pressure), 6 runs (100 to 103 atoms): 5,939 to 6,882 s each on 4 vCPUs (Intel Xeon).", "r²SCAN+rVV10 relaxation in VASP, 6 runs (100 to 103 atoms): 368 to 2,148 s each on 16 vCPUs (AMD EPYC, Intel Xeon).", "r²SCAN response to a field in VASP, 4 runs (101 to 103 atoms): 888 to 1,944 s each on 16 vCPUs (AMD EPYC, Intel Xeon).", "r²SCAN+rVV10 force constants in VASP, 4 runs (101 to 103 atoms): 550 to 1,330 s each on 16 vCPUs (AMD EPYC).", "r²SCAN+rVV10 elastic constants in VASP, 6 runs (100 to 103 atoms): 977 to 1,794 s each on 16 vCPUs (AMD EPYC, Intel Xeon).", "HSE06 levels in VASP, 4 runs (101 to 103 atoms): 269 to 407 s each on 16 vCPUs (AMD EPYC).", "r²SCAN optical spectrum in VASP, 4 runs (101 to 103 atoms): 460 to 800 s each on 16 vCPUs (AMD EPYC, Intel Xeon)."]}